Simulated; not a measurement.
{"reaction": "[Y(H₂O)₈]³⁺ + C₂H₄O₇P₂⁴⁻ ⇌ [Y(C₂H₄O₇P₂)(H₂O)₄]⁻ + 4 H₂O", "what": "Binding of C₂H₄O₇P₂⁴⁻, to give Y(III) with 1 × 1-hydroxyethane-1,1-diphosphonate, at a net charge of −1", "ligand": {"name": "1-hydroxyethane-1,1-diphosphonate", "as_a_neutral_molecule": "C₂H₈O₇P₂", "SMILES_without_its_movable_protons,_and_with_its_donors_numbered": "[O-:1]P([O-:2])(=[O:3])C(C)([O-:7])P([O-:4])([O-:5])=[O:6]"}, "about": "An equilibrium in water at 25 °C and infinite dilution, of the sort that decides what wet etches, cleans and polishes dissolve and keep in solution. A complex here has one central atom, and is given in its lowest form found, with whatever number of bound waters that has. Ions and ligands are crossed to fill series, so many of these species would really precipitate, polymerise or react further, or form too slowly to be seen, and none of that is considered.", "series": ["Binding of C₂H₄O₇P₂⁴⁻, to give M(III) with 1 × 1-hydroxyethane-1,1-diphosphonate, at a net charge of −1", "Binding of L, with a charge of −4, to give Y(III) with 1 × L, at a net charge of −1", "Binding of C₂H₄O₇P₂⁴⁻, to give Y(III) with n × 1-hydroxyethane-1,1-diphosphonate, at a net charge of +3 − 4n"], "method": {"solvent": "There are two models of the water, both inside a continuum. The fuller one gives each solute 12 explicit outer waters, beyond any that are bound to its centre. The other has no outer waters. The continuum has no hydrogen bonds, and hydrates small or highly charged ions too weakly, so without outer waters a reaction that neutralises charge is often too favourable by many powers of ten.", "structures": "The learned potential OrbMol-v2, with a cheap continuum and corrections from DFT, searched the number of bound waters, the donors, the protons' places, the shape and the conformation. The lowest forms were then relaxed in B3LYP-D4 by PySCF, in C-PCM water with SMD's radii, with def2-SVP on H to F, def2-TZVP on heavier atoms (less the main groups' f functions), and diffuse functions on N, chalcogens and halogens. They were ranked by their free energy in ωB97M-V, the main method, less 8 kJ/mol for each bound water, which is our estimate of its gain from outer waters. The lowest was given outer waters, as were any close second and any likely form with one or two more bound waters, which may last only among outer ones. The lowest of those was then taken, by that method and the potential's vibrations, or by DFT's own where those were in doubt. It's used in every method. The model with no outer waters uses the form from which that cluster was begun, which needn't be its own lowest. Except under its clusters, a species is described below as it is with no outer waters.", "outer_waters": "The learned potential searched about 250 arrangements of the outer waters on that form, and B3LYP-D4 relaxed the whole of the likeliest cluster in which the solute keeps its protons and ligands. Its vibrations are from one-sided differences of DFT's forces, less the potential's estimate of their anharmonic error. A solute X has the chemical potential of X(H₂O)₁₂, less that of (H₂O)₁₂ at a twelfth of the liquid's concentration. One minimum so stands for the liquid's many arrangements. Bound waters may come off as it relaxes, which leaves more than 12 outer ones, and those further ones are subtracted at water's own chemical potential. The solute's conformation isn't searched again among the waters, so it may keep an inner hydrogen bond that they would really open. A free ligand, or an ion with only water's ligands, usually has the mean of two or three independent searches. Any CCSD(T) value with outer waters is ωB97M-V's, plus what CCSD(T) changes in the reaction without them, in which each proton is for this counted as H₃O⁺ less H₂O. There is none if a species has another form among the waters.", "free_energies": "All methods share the terms for nuclear motion: a rigid rotor with B3LYP-D4's unscaled harmonic vibrations, from differences of its forces, with Grimme's free-rotor entropy for modes under about 100 cm⁻¹. Small imaginary wavenumbers, which waters' nearly free turns often give, count as real. The terms include the spin's multiplicity and the symmetry number, which for a complex and its clusters is that of its donors on the nearest ideal polyhedron, halved if it's chiral and its ligand isn't. A linear complex has the whole molecule's, if that is larger. Other forms, conformers and orbital degeneracy aren't counted. Solutes are at 1 mol/L, and water is the pure liquid.", "further_searches": "DFT also relaxed a form of [Y(C₂H₄O₇P₂)(H₂O)₄]⁻ that was taken from a like ion or from a second search, and compared it with outer waters.", "energies": "Final energies are single points by PySCF, in the def2-TZVPD basis with density fitting, in SMD's continuum of water at 25 °C, with SMD18's radii for Br and I and at least 2 Å for each metal. Elements past Kr have def2's scalar-relativistic core potentials, and there is no other relativity, no spin–orbit coupling and no counterpoise correction. The second continuum is C-PCM, with 1.2 times the van der Waals radii (1.32 Å for H, and at least 2.4 Å for metals) and no surface tensions. The values in a vacuum are on the same structures. There most ions with two or more negative charges don't bind their last electrons, which only the basis holds in.", "water": "With outer waters, a water molecule's chemical potential is the step from (H₂O)₁₂ to (H₂O)₁₃, by the means of about 16 searches of each. Without them, it's that of one molecule in the continuum, at 55.34 mol/L.", "properties": "Charges, spins and Wiberg's bond orders are of ωB97M-V's orbitals in SMD, in intrinsic atomic orbitals that are built on the free atoms' Hartree–Fock orbitals. The frontier levels are that calculation's too, where the lowest empty one is often a diffuse state, and the dipole is about the centre of mass.", "tests": "Of 464 species that were searched again with twice the starts, 13 came out over 14 kJ/mol lower with outer waters, which is 2.5 powers of ten in a constant, and 13 as much higher. The largest fall was 25 kJ/mol. Of 925 searches of outer waters on ions that had several, 1 ended over 25 kJ/mol above their middle one, or the lower of two. Such a stray is left out, but wouldn't be noticed in a complex with a ligand, which nearly always has only one. In 189 reactions with no outer waters, ωB97M-V/def2-QZVPPD was 2.9 kJ/mol from the main method on average (4.2% of their free energies' mean size). In 189 reactions with no outer waters, ωB97M-V by Psi4 was 0.9 kJ/mol from the main method on average (1.3% of their free energies' mean size).", "runs": "The runs below include those on rival forms, whose warnings needn't apply to the forms that are used."}, "results": [{"model": "with 12 outer waters", "equation": "[Y(H₂O)₈]³⁺ + C₂H₄O₇P₂⁴⁻ ⇌ [Y(C₂H₄O₇P₂)(H₂O)₄]⁻ + 4 H₂O", "known_error": "Against 553 binding constants that were measured, or follow from measured constants, ωB97M-V's values with 12 outer waters were 2.5 powers of ten off on average (50% of their mean size), with a mean error of +1.8. The other methods' average misses were: PBE0-D3(BJ) 3.3, r²SCAN-D4 2.9, CCSD(T) 2.5 (on 131). Between like-charged cases that differ only in the ion or the ligand, the 2741 changes were off by 67% of their measured mean size, and 92% of the 1754 of a power of ten or more had the right sign. Within one oxidation state, the 2708 changes were off by 67% of their measured mean size, and 92% of the 1736 of a power of ten or more had the right sign. The check of ωB97M-V, whose marks were 2 powers of ten, 50% and 85%, was missed. For the 172 with a ligand that we class, like this one, as binding by two donors, the mean error was +2.3, with a standard deviation of 1.8. For the 6 with this case's charges, the mean error was +11.4, with a standard deviation of 2.8. For the 5 with this ion, the mean error was +0.7, with a standard deviation of 1.1. For the 5 with this ligand, the mean error was +2.5, with a standard deviation of 1.8.", "scatter": "Independent searches of one solute's outer waters scatter by about 6 kJ/mol, which here is a standard deviation of about 1.4 in the value.", "log₁₀ K of binding": {"ωB97M-V": 14.8, "PBE0-D3(BJ)": 19.9, "r²SCAN-D4": 15.7}, "agreement": "The 3 methods agree in sign, and span 5.1, or 34% of ωB97M-V's value. They share the structures and the model of the water, whose errors aren't in that spread."}, {"model": "with no outer waters", "equation": "[Y(H₂O)₈]³⁺ + C₂H₄O₇P₂⁴⁻ ⇌ [Y(C₂H₄O₇P₂)(H₂O)₄]⁻ + 4 H₂O", "known_error": "Against 553 binding constants that were measured, or follow from measured constants, ωB97M-V's values with no outer waters were 9.3 powers of ten off on average (185% of their mean size), with a mean error of +9.3. The other methods' average misses were: PBE0-D3(BJ) 10.0, r²SCAN-D4 10.1, LC-ωPBE-D3(BJ) 10.4, CCSD(T) 9.1 (on 188). Between like-charged cases that differ only in the ion or the ligand, the 2741 changes were off by 121% of their measured mean size, and 93% of the 1754 of a power of ten or more had the right sign. Within one oxidation state, the 2708 changes were off by 120% of their measured mean size, and 93% of the 1736 of a power of ten or more had the right sign. The check of ωB97M-V, whose marks were 2 powers of ten, 50% and 85%, was missed. For the 172 with a ligand that we class, like this one, as binding by two donors, the mean error was +9.8, with a standard deviation of 4.6. For the 6 with this case's charges, the mean error was +37.6, with a standard deviation of 11.6. For the 5 with this ion, the mean error was +8.9, with a standard deviation of 4.3. For the 5 with this ligand, the mean error was +17.5, with a standard deviation of 4.3.", "log₁₀ K of binding": {"ωB97M-V": 34.3, "PBE0-D3(BJ)": 37.2, "r²SCAN-D4": 34.9, "LC-ωPBE-D3(BJ)": 37.0}, "agreement": "The 4 methods agree in sign, and span 2.9, or 8% of ωB97M-V's value. They share the structures and the model of the water, whose errors aren't in that spread.", "in_another_continuum": {"ωB97M-V in C-PCM": 53.9}}], "free_energy's_parts_kJ_per_mol": {"ωB97M-V energy in a vacuum": -4286.0, "ωB97M-V SMD solvation": 4147.9, "B3LYP-D4 nuclear motion, with spin and symmetry": -57.8, "total with no outer waters": -196.0, "ωB97M-V change to the model with outer waters": 111.6, "total with 12 outer waters": -84.4}, "species": [{"species": "[Y(H₂O)₈]³⁺", "spin": "singlet", "coordination_number": 8, "shape": "square antiprismatic", "bonds_to_the_centre": [{"donor": "H₂O", "B3LYP-D4_lengths_Å": [2.389, 2.391, 2.397, 2.399, 2.399, 2.401, 2.405, 2.406], "ωB97M-V_bond_orders": [0.32, 0.32, 0.32, 0.32, 0.32, 0.32, 0.31, 0.31]}], "ωB97M-V_charges_e": {"Y": 1.52, "H₂O, on average": 0.18}, "most_positive_proton": {"on": "O", "ωB97M-V_charge_e": 0.436, "B3LYP-D4_bond_length_Å": 0.971}, "ωB97M-V_levels_eV": {"highest filled": -12.444, "lowest empty": 0.208}, "ωB97M-V_dipole_D": 4.04, "ωB97M-V_SMD_solvation_energy_kJ_per_mol": -1834.4, "B3LYP-D4_zero_point_energy_kJ_per_mol": 503.0, "symmetry_number": 8, "searched": {"relaxations by the learned potential": 264, "constitutions ranked by DFT": 12, "forms that DFT began to relax": 6}, "other_forms": [{"form": "[Y(H₂O)₉]³⁺", "spin": "singlet", "shape": "tricapped trigonal prismatic", "donors": {"H₂O": 9}, "free_energy_above_it_with_no_outer_waters_kJ_per_mol": {"ωB97M-V": 13.3, "PBE0-D3(BJ)": 19.5, "r²SCAN-D4": 11.7, "LC-ωPBE-D3(BJ)": 20.9}}], "forms_compared_with_outer_waters": {"about": "Each is from its own search, and as DFT left it. Their free energies are by ωB97M-V and the learned potential's vibrations, and are unsure by about 10 kJ/mol. ", "forms": [{"form": "[Y(H₂O)₈]³⁺", "spin": "singlet", "shape": "square antiprismatic", "donors": {"H₂O": 8}, "free_energy_kJ_per_mol": 0}, {"form": "[Y(H₂O)₉]³⁺", "spin": "singlet", "shape": "tricapped trigonal prismatic", "donors": {"H₂O": 9}, "free_energy_kJ_per_mol": 8}]}, "its_clusters_with_outer_waters": [{"hydrogen_bonds_given_to_the_outer_waters": 13, "hydrogen_bonds_taken_from_them": 3, "ωB97M-V_charge_on_them_e": 0.74, "B3LYP-D4_bonds_to_the_centre_Å": {"H₂O": [2.378, 2.38, 2.394, 2.396, 2.405, 2.412, 2.413, 2.464]}, "ωB97M-V_chemical_potential_less_that_with_no_outer_waters_kJ_per_mol": -17.4}, {"hydrogen_bonds_given_to_the_outer_waters": 15, "hydrogen_bonds_taken_from_them": 4, "ωB97M-V_charge_on_them_e": 0.79, "B3LYP-D4_bonds_to_the_centre_Å": {"H₂O": [2.383, 2.395, 2.408, 2.412, 2.413, 2.431, 2.438, 2.44]}, "ωB97M-V_chemical_potential_less_that_with_no_outer_waters_kJ_per_mol": -18.0}]}, {"species": "C₂H₄O₇P₂⁴⁻", "spin": "singlet", "the_ligands'_movable_protons_are_on": {"alcohol O": 1}, "most_positive_proton": {"on": "O", "ωB97M-V_charge_e": 0.375, "B3LYP-D4_bond_length_Å": 0.977}, "ωB97M-V_most_negative_donor's_charge_e": -1.23, "ωB97M-V_levels_eV": {"highest filled": -8.536, "lowest empty": 1.24}, "ωB97M-V_dipole_D": 9.44, "ωB97M-V_SMD_solvation_energy_kJ_per_mol": -3119.6, "B3LYP-D4_zero_point_energy_kJ_per_mol": 216.3, "symmetry_number": 1, "searched": {"relaxations by the learned potential": 264, "constitutions ranked by DFT": 2, "forms that DFT began to relax": 5}, "its_clusters_with_outer_waters": [{"hydrogen_bonds_given_to_the_outer_waters": 0, "hydrogen_bonds_taken_from_them": 15, "ωB97M-V_charge_on_them_e": -1.2, "ωB97M-V_chemical_potential_less_that_with_no_outer_waters_kJ_per_mol": -110.8}, {"hydrogen_bonds_given_to_the_outer_waters": 0, "hydrogen_bonds_taken_from_them": 14, "ωB97M-V_charge_on_them_e": -1.15, "ωB97M-V_chemical_potential_less_that_with_no_outer_waters_kJ_per_mol": -105.7}, {"hydrogen_bonds_given_to_the_outer_waters": 0, "hydrogen_bonds_taken_from_them": 15, "ωB97M-V_charge_on_them_e": -1.21, "ωB97M-V_chemical_potential_less_that_with_no_outer_waters_kJ_per_mol": -111.9}]}, {"species": "[Y(C₂H₄O₇P₂)(H₂O)₄]⁻", "spin": "singlet", "coordination_number": 7, "shape": "capped trigonal prismatic", "opposite_each_other": ["H₂O and phosphoryl O of C₂H₄O₇P₂", "H₂O and phosphoryl O of C₂H₄O₇P₂"], "bonds_to_the_centre": [{"donor": "phosphoryl O of C₂H₄O₇P₂", "B3LYP-D4_lengths_Å": [2.226, 2.325, 2.337], "ωB97M-V_bond_orders": [0.51, 0.42, 0.41]}, {"donor": "H₂O", "B3LYP-D4_lengths_Å": [2.388, 2.407, 2.413, 2.419], "ωB97M-V_bond_orders": [0.33, 0.3, 0.31, 0.3]}], "ωB97M-V_charges_e": {"Y": 1.43, "C₂H₄O₇P₂": -3.04, "H₂O, on average": 0.15}, "the_ligands'_movable_protons_are_on": {"alcohol O": 1}, "most_positive_proton": {"on": "O", "ωB97M-V_charge_e": 0.437, "B3LYP-D4_bond_length_Å": 0.971}, "ωB97M-V_levels_eV": {"highest filled": -9.28, "lowest empty": 0.557}, "ωB97M-V_dipole_D": 33.31, "ωB97M-V_SMD_solvation_energy_kJ_per_mol": -683.0, "B3LYP-D4_zero_point_energy_kJ_per_mol": 474.0, "symmetry_number": 0.5, "searched": {"relaxations by the learned potential": 308, "constitutions ranked by DFT": 32, "forms that DFT began to relax": 9}, "other_forms": [{"form": "[Y(C₂H₅O₇P₂)(OH)(H₂O)₄]⁻", "spin": "singlet", "shape": "dodecahedral", "donors": {"phosphoryl O of C₂H₅O₇P₂": 3, "H₂O": 4, "OH": 1}, "the_ligands'_movable_protons_are_on": {"alcohol O": 1, "phosphoryl O": 1}, "free_energy_above_it_with_no_outer_waters_kJ_per_mol": {"ωB97M-V": 22.4, "PBE0-D3(BJ)": 26.1, "r²SCAN-D4": 19.8, "LC-ωPBE-D3(BJ)": 29.0}}, {"form": "[Y(C₂H₅O₇P₂)(OH)(H₂O)₅]⁻", "spin": "singlet", "shape": "square antiprismatic", "donors": {"phosphoryl O of C₂H₅O₇P₂": 2, "H₂O": 5, "OH": 1}, "the_ligands'_movable_protons_are_on": {"alcohol O": 1, "phosphoryl O": 1}, "free_energy_above_it_with_no_outer_waters_kJ_per_mol": {"ωB97M-V": 31.4, "PBE0-D3(BJ)": 31.9, "r²SCAN-D4": 23.3, "LC-ωPBE-D3(BJ)": 40.1}}, {"form": "[Y(C₂H₅O₇P₂)(OH)(H₂O)₆]⁻", "spin": "singlet", "shape": "dodecahedral", "donors": {"phosphoryl O of C₂H₅O₇P₂": 1, "H₂O": 6, "OH": 1}, "the_ligands'_movable_protons_are_on": {"alcohol O": 1, "phosphoryl O": 1}, "free_energy_above_it_with_no_outer_waters_kJ_per_mol": {"ωB97M-V": 44.4, "PBE0-D3(BJ)": 40.7, "r²SCAN-D4": 31.0, "LC-ωPBE-D3(BJ)": 53.5}}], "B3LYP-D4_harmonic_wavenumbers_cm⁻¹": "16i 42 50 58 67 82 85 98 111 117 125 148 168 193 197 201 210 212 214 242 248 256 260 263 275 282 296 297 303 311 316 354 372 388 405 429 444 450 466 489 510 524 536 560 574 641 782 904 920 932 962 970 1010 1069 1085 1107 1136 1150 1307 1373 1435 1441 1559 1569 1570 1603 2982 3030 3110 3132 3660 3752 3754 3756 3807 3828 3830 3836", "B3LYP-D4_atoms_Å": "Y 0.000 0.000 0.000; O -1.486 -0.790 -1.457; P -2.808 -1.511 -1.063; O -3.479 -2.165 -2.257; O -3.681 -0.542 -0.265; C -2.325 -2.952 0.035; C -3.514 -3.377 0.904; O -1.943 -4.043 -0.835; P -0.850 -2.565 1.093; O 0.351 -2.306 0.143; O -0.646 -3.661 2.103; O -1.142 -1.152 1.666; H -3.283 -4.320 1.421; H -4.411 -3.533 0.283; H -3.750 -2.615 1.661; O 0.396 1.839 -1.511; O -1.958 1.375 0.358; O 0.789 1.419 1.777; O 2.341 -0.177 -0.436; H -2.496 -3.958 -1.633; H 0.936 1.679 -2.302; H -0.388 2.319 -1.823; H -2.714 0.730 0.182; H -2.083 1.692 1.265; H 0.210 1.554 2.545; H 1.670 1.240 2.143; H 2.834 0.495 -0.933; H 2.696 -1.037 -0.715", "forms_compared_with_outer_waters": {"about": "Each is from its own search, and as DFT left it. Their free energies are by ωB97M-V and B3LYP-D4's vibrations, since the learned potential's were in doubt here.", "forms": [{"form": "[Y(C₂H₄O₇P₂)(H₂O)₄]⁻", "spin": "singlet", "shape": "capped trigonal prismatic", "donors": {"phosphoryl O of C₂H₄O₇P₂": 3, "H₂O": 4}, "the_ligands'_movable_protons_are_on": {"alcohol O": 1}, "free_energy_kJ_per_mol": 0}, {"form": "[Y(C₂H₅O₇P₂)(OH)(H₂O)₆]⁻", "spin": "singlet", "shape": "square antiprismatic", "donors": {"phosphoryl O of C₂H₅O₇P₂": 1, "H₂O": 6, "OH": 1}, "the_ligands'_movable_protons_are_on": {"alcohol O": 1, "phosphoryl O": 1}, "free_energy_kJ_per_mol": 1}, {"form": "[Y(C₂H₅O₇P₂)(OH)(H₂O)₄]⁻", "spin": "singlet", "shape": "dodecahedral", "donors": {"phosphoryl O of C₂H₅O₇P₂": 3, "H₂O": 4, "OH": 1}, "the_ligands'_movable_protons_are_on": {"alcohol O": 1, "phosphoryl O": 1}, "free_energy_kJ_per_mol": 9}, {"form": "[Y(C₂H₅O₇P₂)(OH)(H₂O)₅]⁻", "spin": "singlet", "shape": "square antiprismatic", "donors": {"phosphoryl O of C₂H₅O₇P₂": 2, "H₂O": 5, "OH": 1}, "the_ligands'_movable_protons_are_on": {"alcohol O": 1, "phosphoryl O": 1}, "free_energy_kJ_per_mol": 13}, {"form": "[Y(C₂H₅O₇P₂)(OH)(H₂O)₆]⁻", "spin": "singlet", "shape": "capped square antiprismatic", "donors": {"phosphoryl O of C₂H₅O₇P₂": 2, "H₂O": 6, "OH": 1}, "the_ligands'_movable_protons_are_on": {"alcohol O": 1, "phosphoryl O": 1}, "free_energy_kJ_per_mol": 28}]}, "its_clusters_with_outer_waters": [{"hydrogen_bonds_given_to_the_outer_waters": 7, "hydrogen_bonds_taken_from_them": 11, "ωB97M-V_charge_on_them_e": -0.26, "B3LYP-D4_bonds_to_the_centre_Å": {"phosphoryl O of C₂H₄O₇P₂": [2.256, 2.352, 2.373], "H₂O": [2.368, 2.376, 2.41, 2.441]}, "ωB97M-V_chemical_potential_less_that_with_no_outer_waters_kJ_per_mol": -51.7}], "the_first_cluster's_B3LYP-D4_atoms_Å": "Y 0.000 0.000 0.000; O -1.400 -0.830 -1.563; P -2.671 -1.676 -1.299; O -3.227 -2.282 -2.581; O -3.678 -0.830 -0.516; C -2.151 -3.150 -0.279; C -3.346 -3.724 0.488; O -1.628 -4.130 -1.203; P -0.767 -2.720 0.883; O 0.453 -2.330 0.014; O -0.541 -3.848 1.853; O -1.182 -1.363 1.508; H -3.069 -4.686 0.940; H -4.198 -3.889 -0.190; H -3.668 -3.044 1.288; O 0.267 1.866 -1.502; O -2.085 1.213 0.372; O 0.565 1.285 1.907; O 2.304 0.017 -0.579; H -2.206 -4.123 -1.987; H 0.793 1.585 -2.291; H -0.578 2.267 -1.816; H -2.789 0.539 0.185; H -2.171 1.483 1.318; H -0.235 1.494 2.446; H 0.914 2.152 1.577; H 2.406 0.179 -1.544; H 2.747 -0.849 -0.386; O -0.536 -6.222 0.404; H -0.459 -5.485 1.052; H -0.961 -5.760 -0.344; O -3.001 -0.753 3.379; H -3.843 -0.747 2.868; H -2.334 -1.077 2.718; O 1.476 3.432 0.498; H 0.997 4.268 0.606; H 1.088 3.017 -0.305; O -4.746 1.257 -1.998; H -3.986 1.869 -2.058; H -4.404 0.516 -1.442; O 0.385 -1.658 -3.473; H -0.231 -1.408 -2.744; H -0.223 -2.062 -4.131; O -2.296 2.802 -1.800; H -2.411 3.753 -1.654; H -2.302 2.389 -0.901; O -1.917 1.675 3.047; H -2.380 0.832 3.315; H -2.291 2.389 3.584; O 1.873 0.572 -3.256; H 1.361 -0.236 -3.523; H 2.398 0.842 -4.023; O -1.786 -2.795 -4.823; H -1.719 -3.759 -4.896; H -2.314 -2.637 -3.997; O -4.675 -0.531 -4.173; H -4.772 0.197 -3.521; H -4.165 -1.201 -3.662; O -5.216 -0.817 1.686; H -5.691 0.024 1.620; H -4.674 -0.869 0.856; O 3.099 -2.517 0.026; H 2.114 -2.616 0.116; H 3.449 -2.606 0.925"}], "run_times": ["a search by a learned potential (OrbMol-v2, with a cheap continuum), with single points by B3LYP-D4 in C-PCM water in PySCF, 2 runs (3 to 31 atoms): 18 to 387 s each on 8 vCPUs (AMD EPYC).", "relaxation of the likeliest forms by B3LYP-D4 in C-PCM water, in PySCF, 2 runs (15 to 28 atoms): 344 to 905 s each on 8 vCPUs (AMD EPYC).", "a search by a learned potential (OrbMol-v2, with a cheap continuum), with single points and forces by B3LYP-D4 in C-PCM water in PySCF (31 atoms): 241 s on 8 vCPUs (Intel Xeon).", "relaxation of the likeliest forms by B3LYP-D4 in C-PCM water, in PySCF (3 atoms): 17 s on 4 vCPUs (AMD EPYC).", "vibrations by B3LYP-D4 in C-PCM water, in PySCF (3 atoms): 5 s on 4 vCPUs (AMD EPYC).", "def2-TZVPD single points in PySCF, in four functionals in SMD water, and in ωB97M-V also in C-PCM and a vacuum, 7 runs (3 to 28 atoms): 11 to 1,297 s each on 4 vCPUs (AMD EPYC, Intel Xeon).", "vibrations by B3LYP-D4 in C-PCM water, in PySCF, 3 runs (15 to 28 atoms): 218 to 705 s each on 16 vCPUs (AMD EPYC).", "a search of outer waters by a learned potential (OrbMol-v2, with a cheap continuum), 12 runs (51 to 73 atoms): 660 to 2,048 s each on 32 vCPUs (AMD EPYC, Intel Xeon).", "relaxation with outer waters by B3LYP-D4 in C-PCM water, in PySCF, 7 runs (51 to 64 atoms): 831 to 1,481 s each on 16 vCPUs (AMD EPYC).", "def2-TZVPD single points in PySCF, in three functionals in SMD water, 8 runs (51 to 64 atoms): 578 to 2,058 s each on 32 vCPUs (AMD EPYC, Intel Xeon).", "vibrations with outer waters by B3LYP-D4 in C-PCM water, in PySCF, 42 runs (51 to 73 atoms): 1,850 to 5,710 s each on 32 vCPUs (AMD EPYC, Intel Xeon).", "a search by a learned potential (OrbMol-v2, with a cheap continuum), with single points by B3LYP-D4 in C-PCM water in PySCF (15 atoms): 89 s on 16 vCPUs (Intel Xeon).", "a search by a learned potential (OrbMol-v2, with a cheap continuum), with single points and forces by B3LYP-D4 in C-PCM water in PySCF (40 atoms): 1,732 s on 16 vCPUs (Intel Xeon).", "relaxation of the likeliest forms by B3LYP-D4 in C-PCM water, in PySCF, 2 runs (28 to 40 atoms): 528 to 3,509 s each on 16 vCPUs (AMD EPYC, Intel Xeon).", "def2-TZVPD single points in PySCF, in four functionals in SMD water, and in ωB97M-V also in C-PCM and a vacuum, 2 runs (34 to 37 atoms): 1,043 to 1,526 s each on 16 vCPUs (AMD EPYC).", "def2-TZVPD single points in PySCF, in four functionals in SMD water, and in ωB97M-V also in C-PCM and a vacuum, 3 runs (28 to 31 atoms): 1,099 to 2,011 s each on 8 vCPUs (AMD EPYC, Intel Xeon).", "vibrations by B3LYP-D4 in C-PCM water, in PySCF, 5 runs (28 to 37 atoms): 1,106 to 1,935 s each on 32 vCPUs (AMD EPYC, Intel Xeon).", "a search for forms with more bound waters by a learned potential (OrbMol-v2, with a cheap continuum), with single points by B3LYP-D4 in C-PCM water in PySCF (37 atoms): 143 s on 16 vCPUs (AMD EPYC).", "relaxation with outer waters by B3LYP-D4 in C-PCM water, in PySCF, 5 runs (64 to 73 atoms): 1,365 to 3,578 s each on 32 vCPUs (AMD EPYC, Intel Xeon).", "def2-TZVPD single points in PySCF, in three functionals in SMD water, 4 runs (67 to 73 atoms): 1,416 to 1,805 s each on 60 vCPUs (AMD EPYC, Intel Xeon)."]}